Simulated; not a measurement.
{"material": "amorphous Si₄₃C₃₆H₂₁ at 2.448 g/cm³", "nominal_atomic_percent": {"C": 36.0, "H": 21.0, "Si": 43.0}, "how_its_cells_were_made": "Learned potentials (NEPs) cooled 6 melts of about 114 atoms (starting temperature 3400 to 3800 K) at 31 to 130 K/ps, at the stated density. Of several coolings of each, the amorphous one of lowest energy was annealed by the learned potential PET-MAD. The amorphous ones were 6 from the NEP fitted to PBEsol. VASP, in r²SCAN+rVV10 without spin, then relaxed each glass's atoms at 0 K. Springs hindered gas molecules from forming while it was hot. The density is an input. So fast a quench leaves far more dangling bonds than a real film has, and the composition may really crystallise or unmix.", "cell": "Number 6 of 6. One cell's values scatter about the glass's.", "atoms_in_the_cell": {"C": 41, "H": 24, "Si": 49}, "structure": {"method": "A learned potential's quench, last relaxed in r²SCAN+rVV10 by our DFT code.", "cubic_cell_side_angstrom": 10.869, "positions_angstrom": {"C": [[6.98, 0.13, 9.33], [6.56, 10.57, 6.24], [1.16, 4.26, 9.53], [0.34, 5.52, 1.91], [1.61, 3.91, 4.44], [2.69, 6.79, 10.26], [2.74, 1.35, 10.04], [1.38, 10.19, 6.41], [0.91, 8.44, 1.54], [10.82, 10.8, 3.64], [10.48, 1.77, 5.7], [9.43, 9.63, 10.56], [8.5, 1.6, 0.62], [9.12, 8.28, 2.8], [3.27, 5.91, 2.48], [4.1, 10.73, 7.71], [0.8, 7.15, 4.45], [4.28, 9.49, 10.45], [5.62, 7.67, 6.66], [1.44, 9.45, 9.27], [5.64, 2.39, 8.84], [0.5, 0.29, 0.75], [4.25, 2.84, 2.95], [10.49, 4.83, 6.6], [6.96, 9.79, 1.27], [10.43, 1.6, 9.1], [8.58, 7.52, 5.75], [9.85, 3.07, 2.95], [4.12, 4.0, 10.74], [4.11, 5.11, 8.21], [3.63, 8.86, 5.09], [6.12, 7.7, 3.47], [5.39, 1.15, 0.71], [1.72, 3.16, 1.47], [0.75, 7.64, 7.25], [8.08, 0.58, 3.55], [2.85, 10.73, 2.19], [2.67, 1.01, 4.88], [9.43, 10.12, 7.52], [1.95, 2.42, 7.28], [5.25, 10.84, 3.53]], "H": [[9.85, 6.03, 9.03], [4.69, 6.05, 4.81], [8.36, 1.83, 7.32], [3.02, 7.08, 6.8], [3.93, 7.99, 8.37], [8.08, 7.38, 0.42], [7.69, 8.44, 8.76], [6.92, 5.37, 6.29], [6.66, 4.94, 9.38], [8.13, 5.81, 3.62], [8.21, 4.37, 1.19], [6.81, 3.24, 0.01], [5.97, 5.13, 2.47], [5.99, 4.19, 4.77], [2.85, 3.06, 7.37], [5.58, 7.11, 9.82], [9.48, 4.45, 6.36], [9.24, 3.81, 3.51], [5.34, 6.86, 0.99], [3.98, 3.26, 5.57], [7.0, 3.17, 2.86], [7.69, 6.5, 8.21], [2.97, 5.89, 5.35], [0.11, 7.33, 9.92]], "Si": [[5.93, 3.0, 3.89], [1.35, 7.58, 9.11], [3.74, 9.21, 1.37], [9.69, 1.52, 3.92], [7.21, 2.07, 10.0], [2.69, 0.69, 6.71], [0.34, 9.46, 7.69], [5.17, 6.38, 2.39], [9.24, 3.05, 9.33], [9.19, 9.88, 3.84], [5.89, 10.43, 10.74], [9.18, 3.25, 1.18], [4.97, 7.51, 4.89], [7.26, 6.73, 6.81], [0.65, 3.87, 2.86], [4.49, 1.1, 2.25], [2.43, 7.24, 1.26], [4.24, 7.74, 9.85], [3.46, 4.05, 1.65], [5.73, 9.3, 2.56], [5.37, 4.23, 9.18], [4.42, 2.19, 10.3], [4.28, 6.63, 7.4], [10.54, 6.7, 6.0], [5.86, 0.72, 7.96], [3.52, 10.47, 4.04], [0.4, 9.42, 10.82], [10.49, 4.81, 8.5], [0.85, 0.46, 5.11], [2.93, 5.02, 9.63], [1.92, 1.37, 0.85], [3.12, 2.77, 4.44], [0.99, 10.23, 2.24], [8.34, 9.74, 9.03], [4.98, 9.49, 6.52], [3.07, 10.45, 9.35], [6.52, 0.73, 4.62], [2.15, 5.75, 4.15], [9.84, 0.63, 10.73], [7.45, 0.67, 1.76], [8.41, 9.48, 6.05], [0.7, 3.32, 6.0], [9.7, 1.13, 7.35], [0.54, 4.33, 0.46], [1.34, 2.36, 9.04], [7.96, 7.27, 3.89], [10.82, 7.27, 2.65], [8.44, 8.7, 1.03], [1.83, 8.44, 5.74]]}}, "density": {"method": "It's an input.", "g_per_cm3": 2.45}, "pressure": {"method": "The static pressure at that density, in r²SCAN+rVV10 by our DFT code.", "known_error": "It was within 1.5 GPa of VASP's in 19 films. It depends on the quench, and isn't a prediction of a deposited film's stress.", "gpa": -4.1}, "thermal_conductivity": {"method": "Calculated by the harmonic theory of Allen and Feldman, in r²SCAN+rVV10 without spin, by our plane-wave PAW DFT code. That relaxed the cell's atoms again at its volume, to 0.003 eV/Å, and found its force constants by perturbation theory, at 500 eV and the k-point (¼, ¼, ¼). They were interpolated to 4×4×4 wavevectors, with the long-ranged forces of the Born charges. A mode's diffusivity sums its couplings to the others by the heat flux, and we gave that sum's delta function a Gaussian's standard deviation of 1.7 meV, which is four spacings of the lower half of the modes. The modes have Bose–Einstein statistics, and the structure is frozen at every temperature. Anharmonicity, the long free paths of sound waves, any electrons' heat and a film's interfaces are left out.", "known_error": "It failed its check, and can read far too low. For 17 films of silicon nitride, silicon and carbon at room temperature, it gave a median 0.7 of the measured value, and 0.4 to 1.0 for eight in ten. It told them apart no better than one constant does. Hydrogenated silicon came out at a third of the measured value, and a bulk diamond-like carbon at under a tenth. Three carbon films read 0.8 to 1.5 at room temperature, and 0.4 to 0.9 at 100 K.", "cautions": ["Some of these results are doubtful; see the notes after them."], "at_300_k_w_per_m_k": 1.04, "along_x_y_and_z_at_300_k_w_per_m_k": [1.04, 0.934, 1.15], "by_temperature_w_per_m_k": {"100 K": 0.417, "150 K": 0.654, "200 K": 0.826, "250 K": 0.95, "300 K": 1.04, "400 K": 1.16, "500 K": 1.22, "600 K": 1.27}, "notes_on_the_results": {"cautions": ["In this cell, halving or doubling the Gaussian changes the value at 100 K by 17%."]}}, "dielectric_response": {"method": "Perturbation theory in r²SCAN+rVV10 by our DFT code, on a shifted 2×2×2 mesh, with the ions' part from the harmonic modes at Γ. One soft mode can dominate that part in a cell.", "known_error": "These weren't checked against measurements, and defect levels in a quenched cell's gap can inflate them. In 16 cells the electronic constant was a median 7% above that of a method in VASP, and the static one 11%.", "electronic_dielectric_constant": 6.77, "static_dielectric_constant": 11.7, "mean_born_charges_e": {"C": -2.6, "H": -0.5, "Si": 2.42}}, "run_times": ["r²SCAN+rVV10 relaxation, perturbation theory with a field and Allen–Feldman sums in our DFT code (114 atoms): 668 s on 16 vCPUs (AMD EPYC)."]}